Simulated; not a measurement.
{"reaction": "HfI2 → HfI + I", "what": "Loss of I from hafnium diiodide as a radical, in the gas", "about": "Each species is calculated as one uncharged molecule in vacuum, in its lowest form found, whatever its form in a real solid, liquid or vapour. Molecules are chosen to fill series, and some have never been made.", "series": ["Loss of I from MI2 as a radical, in the gas", "Loss of X from HfX2 as a radical, in the gas", "Loss of I from HfIₙ as a radical, in the gas"], "method": {"program": "The DFT code, in Gaussian basis sets, with all electrons and scalar relativity (X2C).", "structures": "Shapes, conformers and spins were searched with the learned potential OrbMol-v2. The lowest few of each spin were then relaxed in PBE0-D3(BJ), which also gave the harmonic vibrations. That used x2c-TZVPPall on C and H, and the energies' basis on other atoms.", "energies": "Single points on those structures, each with a search for lower electronic states, in x2c-TZVPPall (quadruple zeta from K on) with added diffuse functions, and with no counterpoise correction. Open shells are unrestricted, and so is a singlet where that lowers it. Each species has the spin that is lowest in ωB97M-V, which is the main method. ωB97M(2) is a double hybrid. Its second-order term can fail badly for a partly filled d shell, above all in the first row.", "CCSD(T)": "On restricted Hartree–Fock orbitals, in x2c-TZVPPall, plus MP2's change on going to x2c-QZVPPall with added diffuse functions. Hf to Hg instead have cc-pwCVTZ-PP and cc-pwCVQZ-PP, with core potentials. The valence is correlated, with any shells just under it, and the rest is frozen. It isn't extrapolated to a complete basis.", "thermal_terms": "An ideal gas at 1 bar, of rigid rotors with PBE0-D3(BJ)'s unscaled harmonic vibrations. The entropy of modes under about 100 cm⁻¹ is damped by Grimme's formula. Only one conformer counts, so entropies and free energies of floppy molecules are rough. All the methods share these terms, and the spin–orbit shift.", "charges_and_bond_orders": "Intrinsic charges and spin populations come from the DFT code's own form of intrinsic atomic orbitals, and bond orders are Wiberg–Mayer indices in similar orbitals.", "spin_orbit_coupling": "Its shift is that of self-consistent two-component PBE0, in a triple-zeta basis with spin–orbit core potentials on heavy atoms. A light degenerate radical has its first-order lowering instead, and a free F, Cl or Br atom has its hydride's shift plus that lowering (an atom's from the DFT code's built-in PBE atom)."}, "check_against_measurements": "This reaction counts as unchecked, as the check had too few cases like it. On 30 measured transition metals' bond enthalpies (nearly all to F, Cl or methyl, and none of them to Zr or Hf), ωB97M-V is off by a mean of 18 kJ/mol (4.8%), and passes the marks that were set beforehand.", "check_of_the_search": "Of 139 random reactions that were searched again, with 2.5 times the effort and other random starts, 0 of 263 species and 2 of 32 saddles came out over 4 kJ/mol lower. The largest fall in a barrier was 41 kJ/mol (13%). The reaction enthalpies moved by a mean of 0.1 kJ/mol (0.04%). That leaves out 1 whose repeat hadn't ended.", "doubts": ["HfI has a degenerate ground state, whose spin–orbit lowering (about 18 kJ/mol to first order) is treated only roughly, and may be missed in part or wholly. Every method shares that error.", "Some of these results are doubtful; see the notes after them."], "products_less_reactants": {"enthalpy_at_298_K_kJ_per_mol": {"ωB97M-V": 362.8, "PBE0-D3(BJ)": 378.4, "r²SCAN-D4": 383.2, "ωB97M(2)": 381.6, "CCSD(T)": 378.1}, "agreement": "The 5 values agree on its sign. They span 20 kJ/mol, or 6% of ωB97M-V's.", "its_parts_kJ_per_mol": {"ωB97M-V electronic energy": 403.3, "spin–orbit shift": -39.0, "PBE0-D3(BJ) zero-point energy": -1.3, "heating to 298 K": -0.1}, "PBE0-D3(BJ)_entropy_at_298_K_J_per_mol_K": 130, "ωB97M-V_Gibbs_energy_at_1_bar_kJ_per_mol": {"298 K": 324, "500 K": 296, "700 K": 268}, "D3(BJ)_dispersion's_part_of_PBE0's_value_kJ_per_mol": 5.2}, "the_broken_bond_in_PBE0-D3(BJ)": {"ligand": "I", "distances_Å": {"Hf–I": 2.672}, "bond_order": 1.07, "relaxed_force_constant_N_per_m": 165, "ligand's_intrinsic_charge_e": -0.29, "ligand's_Bader_charge_e": -0.6, "electronic_energy_to_part_the_unrelaxed_fragments_kJ_per_mol": 416, "their_relaxation_afterwards_kJ_per_mol": {"the rest": 0, "the ligand": 0}}, "ceilings_on_the_rate": {"method": "A rough ceiling, as no path was searched: the equilibrium constant, times the rate at which the two products would rejoin if every collision of hard spheres 5 Å across did so, and at most kT/h. A barrier to rejoining, a change of spin or the need to line up makes the real rate lower, perhaps by powers of ten. It's the forward rate alone, in the high-pressure limit, so a small molecule at a reactor's pressure can be far slower, and a surface far faster. The rates aren't checked against measurements, and an error of 10 kJ/mol changes one 8-fold at 300 °C. The methods share their entropies, whose error can be tenfold too, and isn't in the spread.", "200 °C": {"log10_of_the_rate_per_s": {"ωB97M-V": -23.5, "PBE0-D3(BJ)": -25.2, "r²SCAN-D4": -25.7, "ωB97M(2)": -25.6, "CCSD(T)": -25.2}, "spread_across_methods_in_powers_of_ten": 2.3, "in_ωB97M-V": {"set_by": "the products' parting", "ΔH_kJ_per_mol": 362, "log10_of_the_prefactor_of_exp(−ΔH/RT)_per_s": 16.5}}, "300 °C": {"log10_of_the_rate_per_s": {"ωB97M-V": -16.5, "PBE0-D3(BJ)": -17.9, "r²SCAN-D4": -18.3, "ωB97M(2)": -18.2, "CCSD(T)": -17.9}, "spread_across_methods_in_powers_of_ten": 1.9, "in_ωB97M-V": {"set_by": "the products' parting", "ΔH_kJ_per_mol": 362, "log10_of_the_prefactor_of_exp(−ΔH/RT)_per_s": 16.5}}, "400 °C": {"log10_of_the_rate_per_s": {"ωB97M-V": -11.5, "PBE0-D3(BJ)": -12.7, "r²SCAN-D4": -13.1, "ωB97M(2)": -13.0, "CCSD(T)": -12.7}, "spread_across_methods_in_powers_of_ten": 1.6, "in_ωB97M-V": {"set_by": "the products' parting", "ΔH_kJ_per_mol": 361, "log10_of_the_prefactor_of_exp(−ΔH/RT)_per_s": 16.5}}}, "species": [{"species": "HfI2", "name": "hafnium diiodide", "formula": "HfI2", "spin": "singlet", "⟨S²⟩_in_ωB97M-V": 0.33, "spins_tried": ["singlet", "triplet"], "electronic_energies_of_other_low_spins_over_this_one_kJ_per_mol": {"triplet": {"ωB97M-V": 40.1, "PBE0-D3(BJ)": 17.9, "r²SCAN-D4": 10.6, "ωB97M(2)": 29.6}}, "starts_relaxed": {"by the learned potential": 18, "by DFT, until clearly higher": 6}, "in_PBE0-D3(BJ)": {"bonds_to_the_centre": [{"ligand": "I", "count": 2, "distances_Å": {"Hf–I": 2.672}, "bond_order": 1.07, "relaxed_force_constant_N_per_m": 165, "ligand's_intrinsic_charge_e": -0.29}], "angles_degrees": {"I–Hf–I": [180]}, "centre's_charge_e": {"intrinsic": 0.58, "Bader": 1.21}, "centre's_intrinsic_spin_population": 0.0, "dipole_moment_D": 0.0, "highest_filled_level_eV": -6.06, "orbital_gap_eV": 3.47, "zero_point_energy_kJ_per_mol": 2.5, "entropy_at_298_K_J_per_mol_K": 328, "strongest_harmonic_infrared_bands_[cm⁻¹,km/mol]": [[222, 63]], "atoms_Å": "Hf 0.000 0.000 0.000; I 2.528 -0.138 0.854; I -2.526 0.139 -0.858"}}, {"species": "HfI", "name": "hafnium monoiodide", "formula": "HfI", "spin": "doublet", "⟨S²⟩_in_ωB97M-V": 0.791, "spins_tried": ["doublet", "quartet"], "starts_relaxed": {"by the learned potential": 18, "by DFT, until clearly higher": 2}, "in_PBE0-D3(BJ)": {"bonds_to_the_centre": [{"ligand": "I", "count": 1, "distances_Å": {"Hf–I": 2.677}, "bond_order": 1.26, "relaxed_force_constant_N_per_m": 155, "ligand's_intrinsic_charge_e": -0.28}], "centre's_charge_e": {"intrinsic": 0.28, "Bader": 0.57}, "centre's_intrinsic_spin_population": 1.1, "dipole_moment_D": 1.34, "highest_filled_level_eV": -5.18, "orbital_gap_eV": 2.86, "zero_point_energy_kJ_per_mol": 1.1, "entropy_at_298_K_J_per_mol_K": 277, "strongest_harmonic_infrared_bands_[cm⁻¹,km/mol]": [[188, 10]], "atoms_Å": "Hf 0.000 0.000 0.000; I -1.665 -2.071 -0.323"}}, {"species": "I", "name": "iodine atom", "formula": "I", "smiles": "[I]", "spin": "doublet", "⟨S²⟩_in_ωB97M-V": 0.753}], "notes_on_the_results": {"doubts": ["In ωB97M-V, HfI2 is a mixture of spins (⟨S²⟩ is 0.33, against 0.00 for a pure singlet), and its energy isn't corrected for that.", "The DFT code warned of HfI in r²SCAN-D4 (unstable start), so that method's value is less sure."]}, "run_times": ["search over shapes, conformers and spins, with the learned potential OrbMol-v2, 2 runs (2 to 3 atoms): 14 to 16 s each on 4 vCPUs (AMD EPYC).", "PBE0-D3(BJ) relaxations and vibrations, in the DFT code, 3 runs (1 to 3 atoms): 6 to 5,060 s each on 4 vCPUs (AMD EPYC).", "single points in four functionals, with PBE0's charges and bond orders, in the DFT code, 4 runs (1 to 3 atoms): 7 to 729 s each on 4 vCPUs (AMD EPYC).", "PBE0 single points without and with spin–orbit coupling, in the DFT code, 3 runs (1 to 3 atoms): 4 to 114 s each on 4 vCPUs (AMD EPYC).", "CCSD(T) in a triple-zeta basis, and MP2 in a quadruple-zeta one, in the DFT code (3 atoms): 42 s on 16 vCPUs (AMD EPYC).", "CCSD(T) in a triple-zeta basis, and MP2 in a quadruple-zeta one, in the DFT code (2 atoms): 110 s on 8 vCPUs (AMD EPYC).", "CCSD(T) in a triple-zeta basis, and MP2 in a quadruple-zeta one, in the DFT code (1 atoms): 5 s on 4 vCPUs (AMD EPYC).", "PBE0-D3(BJ) single points of the two unrelaxed fragments, in the DFT code (2 atoms): 33 s on 4 vCPUs (AMD EPYC)."]}